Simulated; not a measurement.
{"formula": "MgMn2Sb4O12", "space_group": "P1", "property": "refractive index and optical absorption", "method": {"name": "r²SCAN+U by independent particles, moved to HSE06's gap, without excitons, local fields, phonons or spin–orbit coupling", "program": "dft", "known_error": "We have no test on magnets, and in our tests on 54 other crystals with direct gaps over 1.2 eV, it missed the refractive index measured below the gap by 3% on average."}, "notes": ["In a magnet one shift for all transitions is crude, and those within an ion's own shell, which colour many such crystals, are missing. If p, d or f levels of Sb form a band edge, spin–orbit coupling mixes them, which can brighten a weak or forbidden transition, though not one that parity forbids, and can shrink the spread between polarisations.", "The onsets share the error of HSE06's gap. In our tests on eight chalcogenides of divalent manganese, HSE06 missed the measured gap by 0.3 eV on average, and was about 1 eV too narrow in the one oxide.", "The remaining notes are on the crystal's structure and ground state.", "In our tests on oxides, the gap in r²SCAN with a U missed measured ones by 0.5 eV on average, and was about as often too wide as too narrow.", "r²SCAN+U can choose the wrong magnetic order, or give one to a crystal that really has none."], "caution": "The crystal's structure or ground state is in some doubt; see the notes after the results.", "structure": {"cell": {"a": 6.367, "b": 6.115, "c": 6.918, "alpha": 71.71, "beta": 77.4, "gamma": 87.8}, "sites": [["Mg", "1a", -0.0069, -0.0212, 0.0218], ["Mn", "1a", 0.0669, 0.4149, 0.4944], ["Mn", "1a", 0.5996, 0.2929, 0.8404], ["Sb", "1a", 0.0235, 0.4808, 0.9946], ["Sb", "1a", 0.3272, 0.8578, 0.6644], ["Sb", "1a", 0.4313, 0.7499, 0.1636], ["Sb", "1a", 0.6779, 0.1714, 0.3521], ["O", "1a", 0.0149, 0.8086, 0.8036], ["O", "1a", -0.0007, 0.1691, 0.2211], ["O", "1a", 0.0621, 0.6417, 0.1903], ["O", "1a", 0.2609, 0.7337, 0.4538], ["O", "1a", 0.3512, 0.1792, 0.462], ["O", "1a", 0.3409, 0.5302, 0.8608], ["O", "1a", 0.3467, 0.9951, 0.9], ["O", "1a", 0.6448, 0.0138, 0.1333], ["O", "1a", 0.6387, 0.8637, 0.5613], ["O", "1a", 0.7033, 0.4518, 0.0978], ["O", "1a", 0.7379, 0.3285, 0.534], ["O", "1a", 0.9775, 0.3071, 0.8151]], "relaxed_in": "r²SCAN+U (U = 1.7 eV on Mn)", "starting_structure": "a calculated one from the Materials Project"}, "values": {"refractive_index_at_long_wavelengths": 1.97, "electronic_permittivity": 3.88, "refractive_index_at_589_nm": 2.03, "refractive_index_at_589_nm_by_polarisation": {"at 47° from b": 1.98, "at 26° from c": 2.04, "at 50° from a": 2.07}, "birefringence_at_long_wavelengths": 0.093, "birefringence_at_589_nm": 0.091, "abbe_number": 19, "onset_of_direct_absorption_at_1_per_μm_eV": 3.29, "onset_above_band_gap_eV": 0.58, "onset_of_direct_absorption_at_10_per_μm_eV": 3.68, "direct_absorption_at_589_nm_per_μm": 0, "efficiency_of_an_ideal_solar_cell_0.5_μm_thick_by_direct_absorption_percent": 2.6}, "ground_state": {"method": "r²SCAN+U", "program": "dft", "energy_above_hull_meV_per_atom": 130, "magnetic_order": "ferrimagnetic"}, "notes_on_the_results": {"notes": ["Every transition is moved up by 0.91 eV, which makes the least direct gap 2.90 eV, as in HSE06. The band gap in HSE06 is 2.72 eV, and without phonons nothing is absorbed between the two.", "The transition across r²SCAN+U's least direct gap, at Γ, is weak: its Kane energy 2|p|²/m is 0.02 eV, as a mean over polarisations. The first transition at that point whose mean Kane energy is 1 eV or more lies 2.32 eV higher.", "Direct absorption that is under 1 per μm, but can still matter in a thick piece, begins at the least direct gap of 2.90 eV.", "Some polarisation reaches 1 per μm at 3.19 eV, and at 3.53 eV all of them do, a spread of 0.34 eV. The first polarisation lies at 49° from c and the last at 40° from b, 85° apart.", "Up to 10 eV, the mean ε₂, smoothed by 0.1 eV, has peaks of 2.3 at 3.9 eV, 2.6 at 6.1 eV and 4.0 at 8.6 eV.", "Sunlight (AM1.5G) offers 3.8 mA/cm² above the band gap of 2.72 eV, of which a film 500 nm thick on a mirror, with no reflection at its front, absorbs 1.2 by direct transitions. With only the radiative loss of a perfect absorber with that gap, a film's efficiency would be 2.6%.", "The remaining notes are on the crystal's structure and ground state.", "The crystal's relaxation moved far from the starting structure.", "Another structure of this formula, one from the Materials Project in space group P1 too but with its atoms arranged differently, lies 12 meV per atom below the crystal.", "Its opposed Mn moments are equal, as in an antiferromagnet, and it counts as ferrimagnetic only because no symmetry relates their sites."]}, "run_times": {"this_property": ["HSE06 single point with band energies (19 atoms, 36 k-points, bands at 7 k-points, spin-polarised): 69 s on 16 vCPUs (AMD EPYC).", "r²SCAN+U single point with independent-particle optics (19 atoms, 168 k-points, 151 bands, k·p interpolation between the k-points, spin-polarised): 2.4 min on 16 vCPUs (AMD EPYC).", "r²SCAN+U single point with independent-particle optics (19 atoms, 168 k-points, 1 k-point for the optics, 37 empty bands, spin-polarised): 90 s on 16 vCPUs (AMD EPYC).", "Together these used 80 vCPU-minutes."]}}